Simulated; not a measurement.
{"formula": "CeEu3O6", "space_group": "R-3", "property": "plasma frequency and Fermi velocity", "method": {"name": "r²SCAN", "program": "The DFT code and BoltzTraP2 26.3.1", "known_error": "In our tests on 28 metals, its plasma frequencies missed the measured ones by 13% in the median and were mostly too high, most of all in the magnets Fe and FeSn, at 1.7 and 2.6 times the measured."}, "notes": ["BoltzTraP2 interpolated the bands from 342 irreducible k-points. The sums over the Fermi surface are at 300 K, without spin–orbit coupling. The plasma frequency is Drude's, unscreened. All electrons are taken to have one mean free path λ, which isn't calculated. Correlations that make electrons heavier are left out.", "r²SCAN puts europium's filled 4f states too high, so the real crystal may be a semiconductor, with no Fermi surface.", "These are the figures of the magnetic order that is given, and can change much with that order.", "Where Ce's 4f states lie at the Fermi level, their correlation can make the real velocity and plasma frequency far lower.", "The remaining notes are on the crystal's structure and ground state.", "r²SCAN leaves the 4f electron of trivalent Ce at the Fermi level, which can make an insulator a metal. A partly filled 4f shell has several states in r²SCAN, and a calculation can end in one that is up to 0.1 eV per atom above the lowest. r²SCAN can make the volume of a compound of divalent Eu 5% too small. It also binds trivalent Eu too weakly, by about 0.6 eV for each Eu atom beyond its usual error, in our test against measurement.", "r²SCAN can choose the wrong magnetic order in a metal."], "caution": "The crystal's structure or ground state is in some doubt; see the notes after the results.", "values": {"plasma_frequency_eV": 0.31, "rms_fermi_velocity_1e5_m_per_s": 0.22, "resistivity_times_mean_free_path_1e-16_ohm_m2": 115, "lowest_plasma_frequency_eV": 0.28, "highest_plasma_frequency_eV": 0.37, "resistivity_times_mean_free_path_along_best_axis_1e-16_ohm_m2": 83.7, "resistivity_times_mean_free_path_along_worst_axis_1e-16_ohm_m2": 142, "spin_polarisation_of_current_percent": 100}, "structure": {"cell": {"a": 9.924, "c": 11.652}, "sites": [["Ce", "3a", 0, 0, 0], ["Ce", "3b", 0, 0, 0.5], ["Eu", "18f", 0.0379, 0.2663, 0.2107], ["O", "18f", 0.0265, 0.1842, 0.875], ["O", "18f", 0.029, 0.213, 0.406]], "relaxed_in": "r²SCAN", "starting_structure": "a guess, made by putting other elements into another crystal's structure, and relaxing or resizing it with learned potentials"}, "ground_state": {"method": "r²SCAN", "program": "dft", "energy_above_hull_meV_per_atom": 2, "magnetic_order": "ferromagnetic"}, "notes_on_the_results": {"notes": ["The plasma frequency is 0.28 eV in the ab plane and 0.37 along c, with a root mean square of 0.31.", "The resistivity times λ is 142 × 10⁻¹⁶ Ω m² in the ab plane and 83.7 along c, with a harmonic mean of 115.", "The mean plasma frequency is 0.31 eV for the majority spin and 0.00 eV for the minority spin, which add in squares. In these sums the two spins have 1.35 and 0.00 states per eV and atom. With one relaxation time, the current's spin polarisation is 100%, in favour of the majority spin.", "The remaining notes are on the crystal's structure and ground state.", "Its Eu has a moment of about 6 μB, which marks it as trivalent, or nearly so. The real trivalent ion has no moment in its ground state, since its orbital moment, which is left out here, cancels its spin. r²SCAN also puts its one empty majority-spin 4f level at or just above the Fermi level, which closes any real gap or makes it far too narrow.", "r²SCAN puts europium's filled 4f states too high, which often closes a gap, and then makes its magnetic order unreliable. In that functional the crystal's electrons nearly fill whole bands, so the real one may well be a semiconductor."]}, "run_times": {"this_property": ["r²SCAN single point with band energies, 8 runs (20 atoms, 250 k-points, spin-polarised): from 36 s (bands at 46 k-points) to 2.1 min (bands at 160 k-points) on 16 vCPUs, summing to 8.8 min.", "BoltzTraP2, band interpolation and Boltzmann transport, 3 runs (20 atoms, 9 bands): from 2 s (46 irreducible k-points) to 3 s (342 irreducible k-points) on 4 vCPUs (Intel Xeon), summing to 7 s.", "Together these used 2.4 vCPU-hours."]}}